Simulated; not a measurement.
{"formula": "Ba5P", "space_group": "P4/mmm", "property": "orbital make-up of the electronic states", "method": {"name": "r²SCAN, with Löwdin's projections of the states", "program": "our DFT code", "known_error": "In our tests on 61 crystals, our DFT code and VASP agreed within 0.05 eV on a centre and 1 point on a share nine times in ten, but another choice of orbitals often changes a share by 10 to 60% of itself, and typically moves a centre by 0.1 eV, or by 0.3 for an early metal's d and 0.7 for a metal's p."}, "notes": ["Our DFT code projects the states on free atoms' orbitals, made orthogonal by Löwdin's method, and our own script averages over energy, so counts and shares are approximate.", "A shell's centre is the mean energy of the middle 80% of its filled states, over all its element's atoms, and its marks are the means around their 10% and 90% points. Its count includes its share of the bonds, so a formally empty shell has one too.", "Energies are from the Fermi level, and states are counted down to −17 eV. A shell may have gaps between its marks, so its centre is a mean and needn't be a level. Weight in a distant band can pull a mark far out, and the centre too.", "Densities of states are of both spins, and are converged to about 5%, except beside narrow peaks and in dips. Those at the Fermi level are averaged over about 0.1 eV, so beside a steep edge they take in its tail.", "The rest of the states lies in shells that aren't named, such as most elements' outer s, or in no orbital, as between the atoms. Most metals' empty p shells aren't projected on, so their neighbours' counts and shares take in part of that weight.", "The empty d shell of Ba is projected on for the shares, and not for the counts.", "The d shell of Ba is wide enough to take in part of the neighbours' states, so its weight at the Fermi level can be too high.", "These states are calculated without spin–orbit coupling, which would split Ba 5p."], "caution": "The crystal's structure or ground state is in some doubt; see the notes after the results.", "structure": {"cell": {"a": 4.116, "c": 18.736}, "sites": [["Ba", "1a", 0, 0, 0], ["Ba", "2g", 0, 0, 0.4114], ["Ba", "2h", 0.5, 0.5, 0.1962], ["P", "1d", 0.5, 0.5, 0.5]], "relaxed_in": "r²SCAN", "starting_structure": "a calculated one from the Alexandria database"}, "values": {"filled_shells": {"Ba 5p": {"electrons_per_atom": 6.0, "centre_eV": -14.59, "lower_mark_eV": -15.0, "upper_mark_eV": -14.0}, "P 3p": {"electrons_per_atom": 4.9, "centre_eV": -1.76, "lower_mark_eV": -2.4, "upper_mark_eV": -0.9}}, "states_at_the_fermi_level_per_eV_per_atom": 0.48, "mean_states_per_eV_per_atom_in_ranges_from_the_fermi_level": {"−1.5 to 0 eV": 0.87, "−0.3 to 0 eV": 0.66, "0 to 0.3 eV": 0.53, "0 to 1.5 eV": 1.4}, "shares_at_the_fermi_level_percent": {"Ba 5d": 82, "P 3p": 1, "the rest": 17}, "states_at_the_fermi_level_per_eV_per_atom_of_its_element": {"Ba 5d": 0.47, "P 3p": 0.042}}, "ground_state": {"method": "r²SCAN", "program": "our DFT code", "energy_above_hull_meV_per_atom": 67, "magnetic_order": "antiferromagnetic"}, "notes_on_the_results": {"notes": ["Within 1.5 eV of the Fermi level the density of states, per eV and atom and averaged over about 0.1 eV, is highest (2.07) at +0.70 eV. Within 1.5 eV of the Fermi level it is lowest (0.44) at +0.05 eV.", "The remaining notes are on the crystal's structure and ground state.", "Only some starts reach its moments, and DFT often gives such a metal moments that the real one lacks, so this one's may not be real."]}, "run_times": {"this_property": ["Our DFT code, r²SCAN single point with density of states, 2 runs (12 atoms, 243 k-points, 768-point k-mesh for the density of states, spin-polarised): 96 s to 3.4 min each on 16 vCPUs (Intel Xeon).", "Of these, the runs added for the analysis of the shells (methods run: r²SCAN) used 54 vCPU-minutes.", "Of these, the runs added for the analysis of the Fermi level (methods run: r²SCAN) used 26 vCPU-minutes.", "A calculation may also rest on runs that weren't added for it."]}}